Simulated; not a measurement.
{"formula": "ScTiCu4ZnGa", "space_group": "P4/mmm", "property": "electric field gradients and quadrupole couplings", "method": {"name": "r²SCAN", "program": "dft", "known_error": "In our tests on 74 crystals, 83 quadrupole couplings of various elements lay typically 10% from the measured ones, and within 25% four times in five, though small ones can be far off."}, "notes": ["The gradients are for atoms at rest. Vzz is the tensor's principal value of largest size. A coupling is the size of eQVzz/h, for the isotope's tabulated quadrupole moment Q (Stone, IAEA, INDC(NDS)-0833, 2021)."], "caution": "Some of these results are doubtful; see the notes after them.", "structure": {"cell": {"a": 4.278, "c": 6.005}, "sites": [["Sc", "1a", 0, 0, 0], ["Ti", "1d", 0.5, 0.5, 0.5], ["Cu", "4i", 0, 0.5, 0.2653], ["Zn", "1b", 0, 0, 0.5], ["Ga", "1c", 0.5, 0.5, 0]], "relaxed_in": "r²SCAN", "starting_structure": "a calculated one from the Open Quantum Materials Database"}, "values": {"sites": {"Sc": {"Vzz_1e21_V_per_m2": -0.92, "asymmetry": 0.0, "isotope": "45Sc", "quadrupole_coupling_size_MHz": 4.89, "highest_NQR_line_MHz": 1.05}, "Ti": {"Vzz_1e21_V_per_m2": 1.17, "asymmetry": 0.0, "isotope": "49Ti", "quadrupole_coupling_size_MHz": 6.97, "highest_NQR_line_MHz": 1.49}, "Cu": {"Vzz_1e21_V_per_m2": -0.8, "asymmetry": 0.76, "Vzz_axis": "at right angles to c", "isotope": "63Cu", "quadrupole_coupling_size_MHz": 4.25, "highest_NQR_line_MHz": 2.32}, "Zn": {"Vzz_1e21_V_per_m2": 1.01, "asymmetry": 0.0, "isotope": "67Zn", "quadrupole_coupling_size_MHz": 2.97, "highest_NQR_line_MHz": 0.89}, "Ga": {"Vzz_1e21_V_per_m2": -0.39, "asymmetry": 0.0, "isotope": "69Ga", "quadrupole_coupling_size_MHz": 1.63, "highest_NQR_line_MHz": 0.815}}}, "ground_state": {"method": "r²SCAN", "program": "dft", "energy_above_hull_meV_per_atom": 14, "magnetic_order": "none"}, "notes_on_the_results": {"notes": ["At Cu, a coarser mesh of k-points changes the gradient by 7%.", "By Löwdin's projections, Cu's d orbitals hold 9.70 electrons, and dxy + dx²−y² − (dxz + dyz)/2 − dz² is −0.03, with z along the axis of Vzz. These counts move charge from anions to cations, so they compare only between sites with like neighbours, and to about 0.03 electron. A positive imbalance makes Vzz more positive, but uneven p orbitals, which aren't counted, often outweigh it.", "At Sc, Ti, Zn and Ga, a coarser mesh of k-points may change the gradient by up to a quarter, or by 0.04 × 10²¹ V/m² where it is small."]}, "run_times": {"this_property": ["r²SCAN single point with electric field gradients (8 atoms, 3,528 k-points): 23 s on 16 vCPUs (AMD EPYC).", "r²SCAN single point with electric field gradients (8 atoms, 1,694 k-points): 38 s on 4 vCPUs (AMD EPYC).", "r²SCAN single point (8 atoms, 768 k-points): 29 s on 4 vCPUs (AMD EPYC).", "Together these used 11 vCPU-minutes."]}}